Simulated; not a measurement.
{"formula": "Ag2HfF7", "space_group": "C2/c", "property": "lattice thermal conductivity", "of": {"temperature_K": 300}, "method": {"name": "harmonic phonons by finite displacements in r²SCAN", "program": "Our DFT code for the forces and phonopy 4.13 for the interpolation, with our own scripts for the force constants and sums", "known_error": "In our tests of r²SCAN, 11 of 136 crystals with a measured structure had an imaginary mode, and in 7 crystals whose lowest mode was at 20i to 73i cm⁻¹, VASP's lay within 9 cm⁻¹ of it."}, "notes": ["Wavevectors q are in the reciprocal axes of the conventional cell.", "The values leave out spin–orbit coupling.", "The remaining notes are on the crystal's structure and ground state.", "r²SCAN can choose the wrong magnetic order, or give one to a crystal that really has none."], "caution": "The crystal's structure or ground state is in some doubt; see the notes after the results.", "structure": {"cell": {"a": 11.885, "b": 6.285, "c": 7.378, "beta": 120.18}, "sites": [["Ag", "8f", 0.1643, -0.0049, 0.2274], ["Hf", "4e", 0, 0.5054, 0.25], ["F", "4e", 0, 0.884, 0.25], ["F", "8f", 0.0753, 0.3588, 0.054], ["F", "8f", 0.1214, 0.2628, 0.4203], ["F", "8f", 0.1837, 0.3696, 0.8267]], "relaxed_in": "r²SCAN", "starting_structure": "a calculated one from the Alexandria database"}, "values": {"conductivity_W_per_m_K": null}, "ground_state": {"method": "r²SCAN", "program": "our DFT code", "energy_above_hull_meV_per_atom": 18, "magnetic_order": "ferromagnetic", "kind_of_order_is_decided_in_this_method": false}, "notes_on_the_results": {"notes": ["No conductivity was calculated, since the Boltzmann equation needs every phonon to be real.", "There are imaginary modes at 1 of the 6 wavevectors that were calculated. The lowest calculated mode is 19i cm⁻¹ at q = (1/2, 1/2, 0). It has 51% of its kinetic energy on Hf and 41% on F, and moves the atoms mostly along c. F moves furthest. So the crystal would probably distort at 0 K, unless zero-point motion prevents it. Heat can make such a structure stable, which harmonic phonons can't show.", "The remaining notes are on the crystal's structure and ground state.", "The crystal's relaxation moved far from the starting structure.", "The magnetic order is undecided, since the lowest states are too close to rank with confidence.", "The gap depends on the order: in r²SCAN and on the same k-points, another state, with opposed spins and no net moment, has a gap that is 0.12 eV wider.", "Without a U, the gap in r²SCAN of a compound with moments on an open d shell can be several times too narrow."]}, "run_times": {"this_property": ["Our DFT code, r²SCAN single point, 140 runs (spin-polarised): from 30 s (20 atoms, 240 k-points) to 4.3 min (40 atoms, 120 k-points) on 16 vCPUs, summing to 4.9 h.", "Our DFT code, PBEsol+U single point, 4 runs (20 atoms, spin-polarised): from 12 s (3×3×3 k-mesh, light settings) to 13 s (36 k-points) on 4 vCPUs (AMD EPYC), summing to 50 s.", "Our DFT code, PBEsol+U single point, 2 runs (20 atoms, spin-polarised): 15 s (180 k-points) and 18 s (6×6×6 k-mesh) on 16 vCPUs (AMD EPYC).", "Our DFT code, PBEsol+U search for the lowest filling of the orbitals, 2 runs (20 atoms, 16 k-points, spin-polarised, light settings): 12 to 13 s each on 4 vCPUs (AMD EPYC).", "Our DFT code, PBEsol+U relaxation (20 atoms, 72 k-points, spin-polarised, 6 steps): 26 s on 16 vCPUs (AMD EPYC).", "Our DFT code, PBEsol+U single point with band energies, 2 runs (20 atoms, 180 k-points, spin-polarised): 15 s (bands at 10 k-points) and 34 s (bands at 157 k-points) on 16 vCPUs (AMD EPYC).", "Our DFT code, PBEsol+U DFPT permittivity and Born charges with their ground state (20 atoms, 180 k-points, further k-points of its own for the field's response, spin-polarised): 2.1 min on 16 vCPUs (AMD EPYC).", "phonopy, phonon spectrum and thermal properties from given force constants (20 atoms): 11 s on 4 vCPUs (AMD EPYC).", "phonopy, phonon density of states from given force constants (20 atoms): 6 s on 4 vCPUs (AMD EPYC).", "Together these used 79 vCPU-hours."]}}